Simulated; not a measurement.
{"formula": "CuGe2P3", "space_group": "Cc", "property": "band gap", "method": {"name": "HSE06, without phonons or spin–orbit coupling, but for the values that name the coupling", "program": "dft", "known_error": "In our tests on 80 compounds of Cu or Ag, HSE06 missed the measured gap by 0.35 eV on average, and was usually too narrow."}, "notes": ["HSE06's band edges were sought on its k-mesh, at points where the ground state's bands lie at or near their edges, and where its own levels pointed to a narrower gap. So a place that symmetry doesn't fix is usually taken from those bands, and is only rough.", "Coordinates of k are in the reciprocal axes of the conventional cell."], "values": {"band_gap_eV": 0.64, "gap_type": "indirect", "valence_top_at": "Γ", "conduction_bottom_at": "near k = (0.33, 1, −0.32)", "least_direct_gap_eV": 1.09, "least_direct_gap_at": "Γ", "band_gap_with_spin_orbit_eV": 0.64}, "measured": ["Measured on CuGe2P3 (phase not stated): band gap 0.9 eV (298 K).", "Measured on CuGe2P3 (E1, F-43m): optical gap 0.9 eV (powder, 300 K, diffuse reflection)."], "structure": {"cell": {"a": 6.535, "b": 11.349, "c": 6.549, "beta": 109.19}, "sites": [["Cu", "4a", 0, 0.0843, 0], ["Ge", "4a", 0.0035, 0.2477, 0.4945], ["Ge", "4a", 0.4823, 0.0823, 0.4929], ["P", "4a", 0.1102, 0.078, 0.3637], ["P", "4a", 0.1194, 0.2469, 0.8781], ["P", "4a", 0.1353, 0.4179, 0.3748]], "relaxed_in": "r²SCAN", "starting_structure": "a calculated one from the Alexandria database"}, "ground_state": {"method": "r²SCAN", "program": "dft", "energy_above_hull_meV_per_atom": 0, "band_gap_eV": 0.18, "magnetic_order": "none"}, "notes_on_the_results": {"notes": ["Spin–orbit coupling doesn't change the gap in r²SCAN on this structure, and so is taken not to change HSE06's."]}, "run_times": {"this_property": ["HSE06 single point with band energies (12 atoms, 4×4×4 k-mesh, bands at 2 k-points): 79 s on 16 vCPUs (AMD EPYC).", "r²SCAN+SOC single point with band energies (12 atoms, 4×4×4 k-mesh, with a search for the band edges): 3.8 min on 16 vCPUs (AMD EPYC).", "Together these used 82 vCPU-minutes.", "Of these, the runs added for a study of the band edges with spin–orbit coupling used 61 vCPU-minutes."]}}